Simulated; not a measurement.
{"formula": "V2RuC", "space_group": "R-3m", "property": "Bader charges", "method": {"name": "r²SCAN, with Bader's analysis of the density", "program": "our DFT code", "known_error": "In our tests on over 100 crystals, our DFT code's and VASP's mean charges of an element differed by 0.01 e in the median, and by about 0.3 e at most, in perchlorates, where our DFT code's match a calculation with all the electrons."}, "notes": ["A Bader charge is not an oxidation state: in a salt it's usually smaller, and in an alloy it also counts how the atoms share the space.", "Our own script averages the atoms' charges, and gives any maximum of the density on a bond between two like atoms of a non-metal or metalloid to those atoms.", "Electrons between the atoms, as in an electride, count as an atom's unless the density has a maximum there."], "values": {"mean_charges_e": {"V": 1.3, "Ru": -0.87, "C": -1.72}, "mean_basin_volumes_Å3": {"V": 8.7, "Ru": 18.0, "C": 9.9}}, "structure": {"cell": {"a": 2.84, "c": 19.413}, "sites": [["V", "6c", 0, 0, 0.2259], ["Ru", "3a", 0, 0, 0], ["C", "3b", 0, 0, 0.5]], "relaxed_in": "r²SCAN", "starting_structure": "a calculated one from the Alexandria database"}, "ground_state": {"method": "r²SCAN", "program": "our DFT code", "energy_above_hull_meV_per_atom": 50, "magnetic_order": "none"}, "run_times": {"this_property": ["Our DFT code, r²SCAN single point with Bader charges (4 atoms, 6,125 k-points): 19 s on 4 vCPUs (AMD EPYC)."]}}